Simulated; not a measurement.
{"formula": "Cu2PtSi", "space_group": "Imm2", "property": "Bader charges", "method": {"name": "r²SCAN, with Bader's analysis of the density", "program": "our DFT code", "known_error": "In our tests on over 100 crystals, our DFT code's and VASP's mean charges of an element differed by 0.01 e in the median, and by about 0.3 e at most, in perchlorates, where our DFT code's match a calculation with all the electrons."}, "notes": ["A Bader charge is not an oxidation state: in a salt it's usually smaller, and in an alloy it also counts how the atoms share the space.", "Our own script averages the atoms' charges, and gives any maximum of the density on a bond between two like atoms of a non-metal or metalloid to those atoms.", "Electrons between the atoms, as in an electride, count as an atom's unless the density has a maximum there.", "The values leave out spin–orbit coupling."], "structure": {"cell": {"a": 3.663, "b": 3.745, "c": 7.36}, "sites": [["Cu", "2a", 0, 0, 0], ["Cu", "2b", 0, 0.5, 0.2407], ["Pt", "2a", 0, 0, 0.485], ["Si", "2b", 0, 0.5, 0.741]], "relaxed_in": "r²SCAN", "starting_structure": "a calculated one from the Alexandria database"}, "values": {"mean_charges_e": {"Cu": 0.21, "Pt": -0.97, "Si": 0.56}, "mean_basin_volumes_Å3": {"Cu": 10.4, "Pt": 17.9, "Si": 11.8}}, "ground_state": {"method": "r²SCAN", "program": "our DFT code", "energy_above_hull_meV_per_atom": 81, "magnetic_order": "none"}, "run_times": {"this_property": ["Our DFT code, r²SCAN single point with Bader charges (4 atoms, 4,320 k-points): 49 s on 4 vCPUs (AMD EPYC)."]}}